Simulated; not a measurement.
{"formula": "SrHfS3", "space_group": "R-3", "property": "band gap", "method": {"name": "HSE06, without phonons or spin–orbit coupling, but for the values that name the coupling", "program": "dft", "known_error": "In our tests on 150 semiconductors to which it gave 1 to 4 eV, HSE06 missed the measured gap by 0.3 eV on average, and was up to about 1 eV too narrow in ionic ones."}, "notes": ["HSE06's band edges were sought on its k-mesh, at points where the ground state's bands lie at or near their edges, and where its own levels pointed to a narrower gap. So a place that symmetry doesn't fix is usually taken from those bands, and is only rough.", "The change that spin–orbit coupling makes to the gap is from HSE06 made self-consistent with it.", "Coordinates of k are in the reciprocal axes of the conventional cell."], "caution": "The crystal's structure or ground state is in some doubt; see the notes after the results.", "values": {"band_gap_eV": 3.37, "gap_type": "indirect", "valence_top_at": "Γ", "conduction_bottom_at": "near k = (0.05, 0.3, 0.01)", "least_direct_gap_eV": 3.5, "least_direct_gap_at": "near k = (0.02, 0.33, 0.03)", "band_gap_with_spin_orbit_eV": 3.33, "least_direct_gap_with_spin_orbit_eV": 3.48}, "structure": {"cell": {"a": 6.753, "c": 19.009}, "sites": [["Sr", "6c", 0, 0, 0.1353], ["Hf", "6c", 0, 0, 0.3394], ["S", "18f", 0.0089, 0.4043, 0.9215]], "relaxed_in": "r²SCAN+rVV10", "starting_structure": "a calculated one from the Alexandria database"}, "ground_state": {"method": "r²SCAN+rVV10", "program": "dft", "energy_above_hull_meV_per_atom": 65, "band_gap_eV": 2.75, "band_gap_with_spin_orbit_eV": 2.73, "magnetic_order": "none"}, "notes_on_the_results": {"notes": ["The remaining notes are on the crystal's structure and ground state.", "The crystal lies 65 meV per atom above another structure of this formula, one from OQMD in space group Pnma."]}, "run_times": {"this_property": ["HSE06 single point with band energies, 2 runs (10 atoms): 10 s (16 k-points, bands at 2 k-points) and 23 s (50 k-points, bands at 5 k-points) on 16 vCPUs (AMD EPYC).", "HSE06+SOC single point with band energies (10 atoms, 16 k-points, bands at 2 k-points): 76 s on 16 vCPUs (AMD EPYC).", "Together these used 29 vCPU-minutes."]}}